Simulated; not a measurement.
{"formula": "Ti6MnFe", "space_group": "I4/mmm", "property": "electric field gradients and quadrupole couplings", "method": {"name": "r²SCAN", "program": "dft", "known_error": "In our tests on 74 crystals, none a known magnet or with a U, 83 quadrupole couplings lay typically 10% from the measured ones, but small ones can be far off, and in four salts with nearly degenerate d orbitals Fe's Mössbauer splittings were mostly 1.6 to 3 times too large."}, "notes": ["The gradients are for atoms at rest. Vzz is the tensor's principal value of largest size. A coupling is the size of eQVzz/h, for the isotope's tabulated quadrupole moment Q (Stone, IAEA, INDC(NDS)-0833, 2021). A site's number counts its element's sites in the structure's order.", "The gradients are those of the magnetic state, whose order, uneven filling of the orbitals or slight distortion can give a site a gradient or an asymmetry that the structure's symmetry forbids. Where it makes a site's atoms differ, the largest is given. An NQR line leaves out the hyperfine field of that order, which would split it.", "The remaining notes are on the crystal's structure and ground state.", "r²SCAN puts the magnetic metals Cr, Fe and Co too low in energy beside many of their compounds, so one that has been made can seem unstable, most of all where that element is among its competing phases.", "r²SCAN can give a metal moments that are too large, or that the real one lacks, and can choose the wrong order."], "caution": "Some of these results are doubtful; see the notes after them.", "values": {"sites": {"Ti1": {"Vzz_1e21_V_per_m2": 0.36, "asymmetry": 0.0, "isotope": "49Ti", "quadrupole_coupling_size_MHz": 2.18, "highest_NQR_line_MHz": 0.467}, "Ti2": {"Vzz_1e21_V_per_m2": 0.47, "asymmetry": 0.4, "isotope": "49Ti", "quadrupole_coupling_size_MHz": 2.82, "highest_NQR_line_MHz": 0.593}, "Mn": {"Vzz_1e21_V_per_m2": -0.94, "asymmetry": 0.0, "Vzz_axis": "along c", "isotope": "55Mn", "quadrupole_coupling_size_MHz": 7.48, "highest_NQR_line_MHz": 2.24}, "Fe": {"Vzz_1e21_V_per_m2": 0.37, "asymmetry": 0.01}}}, "structure": {"cell": {"a": 4.229, "c": 13.537}, "sites": [["Ti", "4e", 0, 0, 0.2481], ["Ti", "8g", 0, 0.5, 0.1061], ["Mn", "2a", 0, 0, 0], ["Fe", "2b", 0, 0, 0.5]], "relaxed_in": "r²SCAN", "starting_structure": "a calculated one from the Alexandria database"}, "ground_state": {"method": "r²SCAN", "program": "dft", "energy_above_hull_meV_per_atom": 51, "magnetic_order": "antiferromagnetic"}, "notes_on_the_results": {"notes": ["By Löwdin's projections, Mn's d orbitals hold 6.08 electrons, and dxy + dx²−y² − (dxz + dyz)/2 − dz² is −0.05, with z along the axis of Vzz. These counts move charge from anions to cations, so they compare only between sites with like neighbours, and to about 0.03 electron. A positive imbalance makes Vzz more positive, but uneven p orbitals, which aren't counted, often outweigh it.", "At Ti1, Ti2 and Fe, a coarser mesh of k-points may change the gradient by up to a quarter, or by 0.04 × 10²¹ V/m² where it is small."]}, "run_times": {"this_property": ["r²SCAN single point with electric field gradients, 2 runs (16 atoms, spin-polarised): 3.5 min (432 k-points) and 8.1 min (864 k-points) on 16 vCPUs (AMD EPYC).", "r²SCAN single point (16 atoms, 432 k-points, spin-polarised): 4.2 min on 16 vCPUs (AMD EPYC).", "Together these used 4.2 vCPU-hours."]}}